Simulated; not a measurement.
{"formula": "ZnSe", "space_group": "R3m", "property": "surface energy and band edges", "of": {"face": "(1 1 -2 0)", "termination": "ZnSe, with ZnSe at 2.00 Å beneath it as cut"}, "method": {"name": "r²SCAN on a slab, with HSE06 for the band edges that are marked so", "program": "dft", "known_error": "In our tests on ten faces, ionisation energies were on average 0.4 eV off in HSE06 and 0.8 in r²SCAN, and up to 1.1 and 1.7 too low (MgO), and seven faces' affinities 0.3 and 0.4 eV off on average, and up to 0.9 and 1.2; the surface energy is untested."}, "notes": ["The cut breaks 8.8 Zn–Se (2.45 Å) bonds per nm², for the two new faces together.", "The slab is bare and stoichiometric. A learned potential (PET-OMat) chose its cut and starting positions, from which r²SCAN relaxed it, with its middle held. A reconstruction may have been missed.", "The remaining notes are on the crystal's structure and ground state.", "The gap in r²SCAN is typically 20 to 30% too narrow, by our tests."], "structure": {"cell": {"a": 4.004, "c": 58.965}, "sites": [["Zn", "3a", 0, 0, 0], ["Zn", "3a", 0, 0, 0.1112], ["Zn", "3a", 0, 0, 0.2224], ["Zn", "3a", 0, 0, 0.3889], ["Zn", "3a", 0, 0, 0.6112], ["Zn", "3a", 0, 0, 0.8334], ["Se", "3a", 0, 0, 0.0416], ["Se", "3a", 0, 0, 0.1528], ["Se", "3a", 0, 0, 0.264], ["Se", "3a", 0, 0, 0.4306], ["Se", "3a", 0, 0, 0.6528], ["Se", "3a", 0, 0, 0.8751]], "relaxed_in": "r²SCAN", "starting_structure": "a calculated one from the Alexandria database", "slab": {"atoms": 108, "thickness_A": 18.0, "surface_cell": {"a": 6.94, "b": 19.79, "gamma": 83.3}}}, "values": {"surface_energy_J_per_m2": 0.41, "ionisation_energy_eV": 5.94, "electron_affinity_eV": 4.05, "ionisation_energy_hse06_eV": 6.29, "electron_affinity_hse06_eV": 3.86, "gap_at_face_eV": 1.88, "tensile_surface_stress_averaged_over_directions_N_per_m": 0.2, "outer_atoms_move_out_from_slab_middle_A": {"Zn": -0.49, "Se": 0.15}}, "measured": ["Measured on ZnSe (F-43m): electron affinity 3.9 eV.", "Measured on ZnSe (cubic, F-43m): electron affinity 4.09 eV.", "Measured on ZnSe (F-43m): electron affinity 4.09 eV (approximate value).", "Measured on ZnSe (F-43m): ionisation energy 6.82 eV (vacuum-cleaved surface).", "Measured on ZnSe (F-43m): ionisation energy 6.7 eV (sum of band gap and electron affinity).", "Measured on ZnSe (F-43m): ionisation energy 6.7 eV (approximate).", "Measured on ZnSe (F-43m): surface energy 0.6 J/m² ((110) face, fracture energy, fracture experiments)."], "ground_state": {"method": "r²SCAN", "program": "dft", "energy_above_hull_meV_per_atom": 0, "magnetic_order": "none"}, "run_times": {"this_property": ["The learned potential PET-OMat, first guess at the structure, which DFT may not use (12 atoms): 9 s on 4 vCPUs (AMD EPYC).", "The learned potential PET-OMat, screening and relaxations of candidate slabs, 5 runs (at most 128 atoms): from 52 s (1 face) to 6.6 min (16 faces) on 16 vCPUs, summing to 12 min.", "r²SCAN relaxation in a fixed cell, 2 runs (3 k-points, cell with vacuum, 4 steps): 60 s (72 atoms) and 90 s (108 atoms) on 16 vCPUs (AMD EPYC).", "r²SCAN single point, 23 runs: from 16 s (24 atoms, 42 k-points) to 16 min (108 atoms, 24 k-points, cell with vacuum) on 16 vCPUs (AMD EPYC), summing to 1.8 h.", "r²SCAN single point, 5 runs (12 atoms): from 16 s (39 k-points) to 30 s (78 k-points) on 4 vCPUs (AMD EPYC), summing to 2.0 min.", "r²SCAN single point with band energies (108 atoms, 6 k-points, bands at 11 k-points, cell with vacuum): 4.0 min on 16 vCPUs (AMD EPYC).", "r²SCAN single point with band energies, 2 runs (12 atoms, bands at 1 k-point): 9 s (25 k-points) and 10 s (49 k-points) on 4 vCPUs (AMD EPYC).", "HSE06 single point, 2 runs: 25 s (12 atoms, 49 k-points) and 2.8 min (72 atoms, 2 k-points, cell with vacuum) on 16 vCPUs (AMD EPYC).", "Together these used 34 vCPU-hours.", "These runs were for 8 cuts of its faces together."]}}